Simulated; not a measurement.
{"formula": "BeO", "space_group": "P6_3mc", "property": "vacancy", "of": {"defect": "O vacancy", "charge": 0}, "method": {"name": "r²SCAN supercell, relaxed in a fixed cell", "program": "dft", "known_error": "In 25 pure metals the vacancy's energy was 0.3 eV from the measured one on average and up to 1.1 eV off, and O's in twelve oxides 0.8 eV and up to 1.9; no alloy or metallic compound was checked, and of magnetic compounds only two oxides, whose O vacancies were 0.3 and 0.9 eV too high."}, "notes": ["It is in a supercell of 128 atoms that repeats every 10.3 Å.", "In the compound the chemical potential of O is at most its element's, and wherever it is lower, the vacancy costs less by as much.", "Only the neutral defect was calculated, though in a crystal with a gap a charged one may cost less.", "The remaining notes are on the crystal's structure and ground state.", "The gap in r²SCAN is typically 20 to 30% too narrow, by our tests."], "values": {"formation_energy_with_its_atom_put_in_its_element_eV": 8.01, "the_same_with_no_atom_moved_eV": 8.05, "element_as": "O₂ molecules", "change_of_net_moment_muB": 0.0}, "structure": {"cell": {"a": 2.69, "c": 4.37}, "sites": [["Be", "2b", "1/3", "2/3", 0], ["O", "2b", "1/3", "2/3", 0.3777]], "relaxed_in": "r²SCAN", "starting_structure": "a measured one from the Crystallography Open Database"}, "ground_state": {"method": "r²SCAN", "program": "dft", "energy_above_hull_meV_per_atom": 0, "magnetic_order": "none"}, "notes_on_the_results": {"notes": ["Relaxing moves the nearest atoms: 4 Be by 0.04 Å inwards on average.", "The crystal's gap in r²SCAN is 8.55 eV, and the vacancy leaves 2.0 electrons in it, about 2.6 eV above the valence band. Its empty levels lie down to about 0.2 eV under the conduction band.", "A learned potential (PET-OMat) gave DFT its first guess. It also pushed the atoms around this vacancy to look for other minima, and the lowest that it reached in that way led DFT to the same energy as another starting structure."]}, "run_times": {"this_property": ["The learned potential PET-OMat, relaxations of a supercell with a vacancy (127 atoms, 1 defect position): 48 s on 16 vCPUs (AMD EPYC).", "r²SCAN relaxation in a fixed cell, 3 runs (9 k-points): from 62 s (128 atoms, 3 steps) to 3.9 min (127 atoms, 4 steps) on 16 vCPUs (AMD EPYC), summing to 6.2 min.", "r²SCAN single point, 6 runs (127 atoms): from 12 s (9 k-points) to 70 s (9 k-points, spin-polarised) on 16 vCPUs (AMD EPYC), summing to 4.5 min.", "r²SCAN single point, 2 runs (4 atoms): 2 s (288 k-points) and 3 s (768 k-points) on 4 vCPUs (AMD EPYC).", "Together these used 3.1 vCPU-hours.", "Its runs, timed or not, include those on the perfect crystal, but not any shared ones behind its element's energy."]}}